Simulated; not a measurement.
{"material": "amorphous Hf₆₀W₄₀ oxide", "nominal_atomic_percent": {"Hf": 17.65, "O": 70.59, "W": 11.76}, "how_its_cells_were_made": "The learned potential PET-MAD-S 1.6 cooled 6 melts of about 102 atoms (starting temperature 4400 to 4500 K) at 96 to 99 K/ps, with its pressure corrected to DFT's, to 45% of their starting temperature, and then to 300 K in a few ps. VASP, in r²SCAN+rVV10 without spin, then relaxed each glass's atoms and volume at 0 K. Springs kept the hot anions from pairing. So fast a quench leaves more disorder than a real glass has, and the composition may really crystallise or unmix.", "cell": "Number 3 of 6. One cell's values scatter about the glass's.", "atoms_in_the_cell": {"Hf": 18, "O": 72, "W": 12}, "structure": {"method": "A learned potential's quench, last relaxed in r²SCAN+rVV10 by our DFT code.", "cubic_cell_side_angstrom": 11.552, "positions_angstrom": {"Hf": [[10.06, 8.23, 7.09], [8.43, 8.93, 10.05], [9.68, 0.43, 11.38], [2.07, 5.55, 5.42], [8.28, 6.84, 0.93], [3.77, 0.96, 9.12], [6.07, 4.16, 1.75], [6.69, 7.27, 7.57], [1.54, 9.05, 6.45], [3.72, 8.52, 9.8], [10.46, 11.1, 5.38], [6.77, 1.95, 10.16], [4.68, 9.56, 7.19], [6.76, 5.31, 10.34], [0.71, 2.47, 10.76], [5.23, 1.12, 3.37], [9.73, 0.55, 8.22], [11.04, 2.98, 5.66]], "O": [[9.53, 1.84, 1.73], [0.97, 11.07, 5.65], [7.6, 7.12, 10.38], [10.91, 1.27, 6.78], [1.88, 3.44, 0.67], [7.85, 8.21, 2.48], [5.62, 11.09, 2.05], [1.23, 4.26, 9.74], [5.52, 8.38, 8.85], [0.54, 4.54, 6.16], [10.37, 1.53, 4.25], [7.35, 0.5, 11.47], [6.69, 3.17, 6.46], [3.07, 8.45, 7.91], [1.01, 2.26, 2.82], [9.93, 10.34, 7.24], [9.52, 10.78, 1.42], [8.16, 8.57, 7.97], [9.69, 6.11, 2.23], [7.64, 3.8, 9.13], [6.04, 5.61, 8.52], [7.96, 1.42, 8.51], [10.26, 8.41, 9.36], [5.62, 1.66, 8.4], [2.35, 4.31, 3.77], [6.42, 5.96, 0.77], [0.03, 11.13, 3.14], [4.21, 5.31, 5.59], [9.66, 6.95, 5.37], [0.39, 7.99, 7.8], [3.53, 6.38, 10.07], [8.47, 0.63, 6.29], [9.03, 10.28, 4.09], [4.08, 4.51, 1.75], [8.74, 2.4, 10.96], [6.27, 10.9, 7.37], [8.15, 4.14, 2.04], [3.94, 10.58, 8.96], [6.31, 2.28, 2.33], [0.55, 6.19, 3.93], [11.29, 10.45, 10.75], [6.22, 5.04, 3.65], [2.14, 1.41, 10.09], [3.25, 1.23, 7.16], [10.61, 8.36, 2.96], [3.66, 1.9, 2.2], [3.4, 0.53, 4.21], [6.05, 0.83, 5.23], [8.73, 6.03, 7.82], [1.03, 10.42, 8.34], [1.74, 8.52, 10.42], [0.04, 1.09, 0.66], [3.22, 10.32, 6.08], [10.12, 4.36, 4.3], [4.38, 9.78, 11.39], [5.05, 0.8, 10.81], [4.86, 2.93, 4.54], [8.7, 5.05, 11.25], [6.95, 9.6, 11.41], [1.41, 2.08, 5.38], [9.38, 3.55, 6.87], [6.99, 5.53, 6.13], [3.88, 3.51, 9.32], [6.17, 3.54, 11.29], [11.14, 9.1, 5.59], [2.14, 7.49, 5.48], [8.98, 10.9, 9.81], [10.75, 1.45, 9.76], [2.62, 5.35, 7.52], [9.29, 8.42, 0.35], [5.68, 8.2, 6.2], [10.96, 3.82, 0.57]], "W": [[11.2, 1.18, 2.56], [9.24, 3.55, 0.73], [2.42, 0.64, 5.67], [2.73, 3.41, 2.23], [6.79, 0.99, 6.88], [7.96, 4.45, 7.45], [10.37, 6.09, 3.93], [2.83, 4.92, 9.21], [9.26, 9.35, 2.55], [5.77, 10.88, 0.27], [0.37, 9.31, 9.56], [5.64, 4.39, 5.19]]}}, "density": {"method": "The volume that VASP's r²SCAN+rVV10 gave after the learned potential's quench.", "known_error": "It was 4% from the measured density (root mean square) in 45 oxide glasses and dense films.", "g_per_cm3": 7.08}, "thermal_conductivity": {"method": "Calculated by the harmonic theory of Allen and Feldman, in r²SCAN+rVV10 without spin, by our plane-wave PAW DFT code. That relaxed the cell's atoms again at its volume, to 0.003 eV/Å, and found its force constants by perturbation theory, at 500 eV and Γ. They were interpolated to 4×4×4 wavevectors, with the long-ranged forces of the Born charges. A mode's diffusivity sums its couplings to the others by the heat flux, and we gave that sum's delta function a Gaussian's standard deviation of 1.1 meV, which is four spacings of the lower half of the modes. The modes have Bose–Einstein statistics, and the structure is frozen at every temperature. Anharmonicity, the long free paths of sound waves, any electrons' heat and a film's interfaces are left out.", "known_error": "It usually reads low, and it failed its check on films. For about 55 bulk oxide glasses at room temperature, it gave a median 0.8 of the measured value, and 0.65 to 1.1 for eight in ten. About a quarter of those were measured as diffusivities, which we multiplied by our own heat capacities. For 19 oxide and nitride films the median was 0.8 too, but that range was 0.5 to 1.6, and it predicted the changes between one laboratory's films no better than assuming none. In–Zn and In–Ga–Zn oxides read 0.45 to 0.75, and no oxide of Hf or Zr could be checked. Other temperatures are nearly unchecked, and the cold values can be much lower still, as Si₃N₄'s was at 100 K.", "at_300_k_w_per_m_k": 0.583, "along_x_y_and_z_at_300_k_w_per_m_k": [0.573, 0.6, 0.577], "by_temperature_w_per_m_k": {"100 K": 0.316, "150 K": 0.415, "200 K": 0.488, "250 K": 0.542, "300 K": 0.583, "400 K": 0.639, "500 K": 0.672, "600 K": 0.693}}, "dielectric_response": {"method": "Perturbation theory in r²SCAN+rVV10 by our DFT code, on a shifted 2×2×2 mesh, with the ions' part from the harmonic modes at Γ. One soft mode can dominate that part in a cell.", "known_error": "These weren't themselves checked against measurements. In 356 oxide cells both constants were a median 2% above those of a method in VASP, whose static constant erred by about 25% against measured oxides. That one was 1.6 to 1.8 times too high for five of nine films with much La or Zr, and only 0.4 to 0.6 of the four highest measured constants, those of Nb₂O₅, SrTa₂O₆, LaLuO₃ and a bismuth borate.", "electronic_dielectric_constant": 3.74, "static_dielectric_constant": 19.9, "mean_born_charges_e": {"Hf": 5.23, "O": -2.18, "W": 5.23}}, "run_times": ["r²SCAN+rVV10 relaxation, perturbation theory with a field and Allen–Feldman sums in our DFT code (102 atoms): 862 s on 16 vCPUs (AMD EPYC)."]}